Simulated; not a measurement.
{"material": "amorphous Er₀.₅Ga₀.₅O₀.₉₁N₀.₃₉ on 4H-SiC", "family": "amorphous insulators on GaN and silicon carbide", "design": {"channel": "4H-SiC", "host": "Er", "guest": "Ga", "share": 0.5, "nitrogen": 0.3}, "what": "one cell of amorphous Er₀.₅Ga₀.₅O₀.₉₁N₀.₃₉", "formula": "Er25Ga25N20O45", "method": "Quenched from the melt with the learned potential PET-MAD, which also gave the vibrations, and relaxed with its cell in r²SCAN (our DFT code). The gap with vibrations is from one snapshot, so its difference from the gap at rest is noisy. A gap is at Γ. It passes over one filled level for every 20 anions, and up to as many empty ones that are spread over fewer than ten atoms. The optical permittivity is from r²SCAN in VASP.", "check_against_measurements": {"summary": "Barriers for holes were compared with 18 photoemission values from three groups, mostly of simple oxides on GaN. A change of insulator within one group's values was 0.63 eV off, against 1.03 eV for predicting no change, but among the metal oxides alone it was hardly better than predicting no change. Barriers for electrons failed the same check (1.6 eV off, no better than no change), and oxynitrides, the interface's own dipole and the other properties are unchecked.", "properties": {"barrier for holes": {"bar": "missed, with an error in a change of 0.63 eV, where 0.5 was allowed and predicting no change gives 1.03", "least_change_taken_as_resolved": "0.65 eV"}}, "failed": {"barrier for electrons": "an error in a change of 1.63 eV, against a bar of 0.50 and 1.60 for predicting no change"}}, "known_limit": "Against 12 measured cases on GaN and SiC, ten of this method's conduction edges were within about 0.8 eV, as often high as low. MgO's was about 3 eV too low, and that of an oxide of Al and Ti 1.5 eV too high. So a change in the barrier for electrons between insulators was no better than predicting none. Where our DFT code holds a lanthanide's 4f shell in the core, it uses pslibrary's PAW files with an added f projector. That projector was set by agreement with VASP, so a repeat in VASP isn't wholly independent.", "caveats": ["The learned potential treated Er as Y. DFT has Er with its 4f shell in the core, so the edges leave out any 4f levels.", "By our own rule, a cell is partly crystallised if its cations' strongest Bragg peak is over half a perfect crystal's. Glassy ones have 0.15 to 0.4 of it, and some lie between.", "The hybrid's gaps of these glasses can miss those of real films by about 2 eV either way. Silica's is 9.9 eV against a measured 8.9 (Afanas'ev and Stesmans, 2000), and MgO's barriers on GaN are 2.3 eV for holes and 0.1 for electrons, against a measured 1.2 and 2.8 (Supardan and colleagues, 2019)."], "quench_ps": 14.1, "partly_crystallised": false, "density_g_cm3": 7.173, "optical_permittivity_zz": 4.282, "gap_ev": {"r2scan": 2.444, "hse06": 3.313, "dielectric_dependent_pbe0": 3.902, "dielectric_dependent_pbe0_with_vibrations": 3.75}, "cations": {"Er": {"anions_around": 6.04, "median_bond_angstrom": 2.279}, "Ga": {"anions_around": 3.92, "median_bond_angstrom": 1.893}}, "largest_force_left_ev_angstrom": 0.039, "structure_from_learned_potential": {"lattice_angstrom": [[11.834, 0.0, 0.0], [0.0, 11.834, 0.0], [0.0, 0.0, 11.834]], "sites_fractional": [["N", 0.7211, 0.7618, 0.4344], ["Er", 0.8773, 0.3962, 0.4228], ["N", 0.476, 0.1766, 0.7186], ["N", 0.1078, 0.6098, 0.7136], ["Er", 0.857, 0.2041, 0.7589], ["O", 0.0343, 0.3147, 0.0995], ["Ga", 0.3984, 0.1879, 0.8586], ["Ga", 0.4633, 0.9569, 0.4614], ["Ga", 0.2134, 0.5094, 0.6482], ["Ga", 0.2188, 0.9877, 0.5541], ["O", 0.7605, 0.3356, 0.8483], ["Er", 0.0357, 0.9549, 0.3585], ["O", 0.3246, 0.4115, 0.7151], ["Ga", 0.5996, 0.3572, 0.8768], ["O", 0.2922, 0.6908, 0.2763], ["Ga", 0.561, 0.0498, 0.2212], ["Er", 0.429, 0.9296, 0.9615], ["Ga", 0.6894, 0.6554, 0.3095], ["N", 0.2371, 0.8632, 0.6587], ["Ga", 0.9821, 0.6899, 0.1585], ["N", 0.9097, 0.2662, 0.5707], ["N", 0.7132, 0.9964, 0.2627], ["Ga", 0.0163, 0.4314, 0.2046], ["O", 0.7, 0.1762, 0.6251], ["O", 0.3117, 0.9302, 0.1227], ["Ga", 0.7333, 0.6062, 0.5373], ["O", 0.1261, 0.4673, 0.9065], ["N", 0.2894, 0.4386, 0.289], ["Ga", 0.3227, 0.669, 0.9505], ["N", 0.4329, 0.8085, 0.5203], ["O", 0.1994, 0.1717, 0.6565], ["Ga", 0.21, 0.2986, 0.291], ["N", 0.8837, 0.5634, 0.5338], ["O", 0.32, 0.6002, 0.5757], ["O", 0.901, 0.4716, 0.9786], ["O", 0.0064, 0.2375, 0.8729], ["O", 0.3363, 0.5381, 0.0606], ["Er", 0.7466, 0.8128, 0.1174], ["Ga", 0.7941, 0.4875, 0.8635], ["N", 0.1912, 0.7471, 0.9191], ["Ga", 0.8026, 0.1699, 0.5019], ["Er", 0.4241, 0.7986, 0.2173], ["Er", 0.3007, 0.4187, 0.8966], ["N", 0.51, 0.8726, 0.7821], ["Er", 0.4304, 0.3244, 0.1378], ["Er", 0.6158, 0.0278, 0.7159], ["Ga", 0.1542, 0.7695, 0.7581], ["O", 0.4301, 0.7521, 0.0298], ["O", 0.0779, 0.0045, 0.971], ["O", 0.5095, 0.3317, 0.5185], ["N", 0.6223, 0.6566, 0.6367], ["Er", 0.031, 0.627, 0.9124], ["O", 0.662, 0.488, 0.9537], ["O", 0.2458, 0.1978, 0.4061], ["Er", 0.0851, 0.2283, 0.5219], ["Er", 0.6733, 0.758, 0.796], ["O", 0.8578, 0.6051, 0.7874], ["O", 0.5834, 0.4292, 0.1755], ["O", 0.5607, 0.0238, 0.0603], ["O", 0.5888, 0.4111, 0.7291], ["Er", 0.9328, 0.9236, 0.6252], ["Er", 0.146, 0.1073, 0.8133], ["O", 0.2394, 0.242, 0.9178], ["Er", 0.1375, 0.8764, 0.0929], ["Er", 0.9225, 0.9225, 0.8955], ["N", 0.593, 0.709, 0.2014], ["N", 0.4697, 0.3045, 0.9501], ["N", 0.0626, 0.3579, 0.345], ["O", 0.7737, 0.8965, 0.7369], ["Ga", 0.3961, 0.8518, 0.6765], ["O", 0.3268, 0.0486, 0.8757], ["Ga", 0.2419, 0.5631, 0.1937], ["O", 0.7908, 0.9552, 0.0136], ["Er", 0.2482, 0.7365, 0.462], ["Er", 0.1248, 0.162, 0.0678], ["N", 0.46, 0.964, 0.306], ["Ga", 0.7631, 0.1495, 0.2464], ["Ga", 0.7241, 0.9288, 0.4077], ["O", 0.2714, 0.2163, 0.1693], ["O", 0.2204, 0.9224, 0.4029], ["Er", 0.2948, 0.0553, 0.2813], ["O", 0.6897, 0.5204, 0.4027], ["Er", 0.3481, 0.2427, 0.58], ["Er", 0.7598, 0.3879, 0.1002], ["O", 0.9669, 0.0478, 0.7585], ["Er", 0.5504, 0.6049, 0.0518], ["N", 0.7511, 0.2475, 0.3715], ["Er", 0.5928, 0.3517, 0.3556], ["O", 0.4148, 0.585, 0.8524], ["O", 0.8637, 0.4388, 0.2391], ["N", 0.0825, 0.5655, 0.1458], ["O", 0.3642, 0.052, 0.5365], ["Ga", 0.9617, 0.6027, 0.6609], ["O", 0.8345, 0.6775, 0.2305], ["O", 0.6757, 0.7228, 0.9738], ["Ga", 0.174, 0.4697, 0.4064], ["O", 0.1149, 0.6082, 0.4304], ["O", 0.711, 0.1096, 0.8524], ["O", 0.1151, 0.0419, 0.2099], ["N", 0.0304, 0.8105, 0.2467], ["Ga", 0.0199, 0.3674, 0.9522], ["O", 0.0714, 0.0398, 0.5297], ["N", 0.7571, 0.2025, 0.1011], ["Er", 0.9533, 0.6913, 0.3934], ["O", 0.0085, 0.82, 0.4963], ["O", 0.9474, 0.7638, 0.0195], ["Er", 0.4645, 0.5434, 0.6781], ["O", 0.8435, 0.0138, 0.4751], ["O", 0.998, 0.803, 0.7678], ["O", 0.6139, 0.9542, 0.5265], ["Ga", 0.7059, 0.0863, 0.0064], ["O", 0.1849, 0.3942, 0.5451], ["Ga", 0.5873, 0.7755, 0.5327], ["Ga", 0.5794, 0.2764, 0.6495], ["O", 0.5125, 0.204, 0.2499]]}, "structure_after_r2scan": {"lattice_angstrom": [[11.687, 0.234, 0.317], [0.234, 11.711, 0.008], [0.317, 0.008, 11.726]], "sites_fractional": [["N", 0.7262, 0.7566, 0.4361], ["Er", 0.8725, 0.393, 0.414], ["N", 0.4626, 0.1716, 0.7185], ["N", 0.1074, 0.6146, 0.713], ["Er", 0.8488, 0.2049, 0.7509], ["O", 0.0554, 0.3047, 0.0857], ["Ga", 0.3888, 0.1927, 0.8637], ["Ga", 0.4631, 0.9536, 0.4616], ["Ga", 0.2178, 0.5082, 0.6488], ["Ga", 0.2139, 0.9988, 0.5619], ["O", 0.7632, 0.335, 0.8545], ["Er", 0.0363, 0.9545, 0.3646], ["O", 0.3285, 0.4091, 0.7141], ["Ga", 0.5987, 0.3568, 0.8789], ["O", 0.2968, 0.6884, 0.2839], ["Ga", 0.563, 0.0493, 0.2235], ["Er", 0.4298, 0.9355, 0.9695], ["Ga", 0.6938, 0.6526, 0.3113], ["N", 0.2314, 0.8801, 0.6743], ["Ga", 0.9869, 0.6906, 0.1588], ["N", 0.901, 0.267, 0.5637], ["N", 0.7171, 0.9904, 0.2572], ["Ga", 0.0203, 0.4217, 0.1958], ["O", 0.6968, 0.1702, 0.621], ["O", 0.3096, 0.9306, 0.1295], ["Ga", 0.7389, 0.6036, 0.5389], ["O", 0.1317, 0.4799, 0.9094], ["N", 0.2955, 0.4322, 0.2864], ["Ga", 0.3209, 0.6767, 0.952], ["N", 0.4315, 0.8073, 0.5273], ["O", 0.1934, 0.1605, 0.651], ["Ga", 0.2143, 0.2948, 0.2888], ["N", 0.8921, 0.5569, 0.529], ["O", 0.3249, 0.5955, 0.5691], ["O", 0.9056, 0.4717, 0.9733], ["O", 0.0036, 0.2584, 0.836], ["O", 0.3445, 0.5429, 0.0601], ["Er", 0.7482, 0.8065, 0.1117], ["Ga", 0.7962, 0.4876, 0.8628], ["N", 0.1814, 0.7512, 0.9268], ["Ga", 0.8037, 0.1655, 0.4948], ["Er", 0.4226, 0.7987, 0.2202], ["Er", 0.3073, 0.4299, 0.8973], ["N", 0.5049, 0.8784, 0.787], ["Er", 0.4374, 0.3289, 0.145], ["Er", 0.6136, 0.0254, 0.7117], ["Ga", 0.1517, 0.7736, 0.7639], ["O", 0.4284, 0.7547, 0.0315], ["O", 0.0748, 0.0117, 0.978], ["O", 0.5058, 0.3307, 0.5185], ["N", 0.6234, 0.6552, 0.6438], ["Er", 0.0202, 0.6293, 0.9057], ["O", 0.6574, 0.4902, 0.952], ["O", 0.2459, 0.1973, 0.4083], ["Er", 0.0814, 0.2316, 0.5216], ["Er", 0.6722, 0.7596, 0.7962], ["O", 0.856, 0.6073, 0.7844], ["O", 0.5874, 0.4297, 0.1758], ["O", 0.5527, 0.0287, 0.0621], ["O", 0.5877, 0.4047, 0.7283], ["Er", 0.9317, 0.9246, 0.6306], ["Er", 0.1323, 0.1172, 0.8133], ["O", 0.2288, 0.2587, 0.9044], ["Er", 0.1389, 0.8815, 0.0976], ["Er", 0.9325, 0.9268, 0.9071], ["N", 0.5949, 0.7076, 0.2058], ["N", 0.4639, 0.3067, 0.9531], ["N", 0.0634, 0.357, 0.3445], ["O", 0.764, 0.895, 0.7191], ["Ga", 0.3919, 0.8598, 0.6834], ["O", 0.3092, 0.0625, 0.9164], ["Ga", 0.2461, 0.5636, 0.1984], ["O", 0.7766, 0.9477, 0.9997], ["Er", 0.2473, 0.7353, 0.4683], ["Er", 0.1646, 0.152, 0.0636], ["N", 0.4614, 0.9598, 0.3053], ["Ga", 0.7656, 0.1441, 0.2372], ["Ga", 0.729, 0.9241, 0.4046], ["O", 0.2911, 0.2078, 0.1715], ["O", 0.2203, 0.9205, 0.4091], ["Er", 0.2927, 0.0499, 0.2909], ["O", 0.6938, 0.5141, 0.4061], ["Er", 0.3427, 0.2447, 0.5794], ["Er", 0.7618, 0.3825, 0.0904], ["O", 0.9619, 0.0483, 0.7657], ["Er", 0.5508, 0.6066, 0.0593], ["N", 0.7557, 0.2429, 0.364], ["Er", 0.5961, 0.3494, 0.3547], ["O", 0.4036, 0.5916, 0.8387], ["O", 0.8639, 0.4228, 0.2265], ["N", 0.0869, 0.5623, 0.1606], ["O", 0.3624, 0.0554, 0.5347], ["Ga", 0.966, 0.6006, 0.6539], ["O", 0.8397, 0.675, 0.2329], ["O", 0.6739, 0.7209, 0.9737], ["Ga", 0.1732, 0.4661, 0.4076], ["O", 0.1202, 0.6094, 0.4359], ["O", 0.6977, 0.115, 0.8444], ["O", 0.1183, 0.0453, 0.217], ["N", 0.0328, 0.8123, 0.2465], ["Ga", 0.0357, 0.3647, 0.9401], ["O", 0.0621, 0.0444, 0.5297], ["N", 0.7536, 0.1989, 0.0914], ["Er", 0.9592, 0.6919, 0.394], ["O", 0.0131, 0.8154, 0.5013], ["O", 0.9365, 0.7631, 0.024], ["Er", 0.4675, 0.5409, 0.6711], ["O", 0.849, 0.0058, 0.4676], ["O", 0.9914, 0.8064, 0.775], ["O", 0.6116, 0.9538, 0.5247], ["Ga", 0.6968, 0.0873, 0.9984], ["O", 0.1846, 0.3901, 0.5489], ["Ga", 0.589, 0.7756, 0.5388], ["Ga", 0.5698, 0.2708, 0.6503], ["O", 0.5219, 0.2081, 0.256]]}, "run_times": ["r²SCAN and HSE06 on the channel's crystal in our DFT code (8 atoms): 8 s on 16 vCPUs (Intel Xeon).", "melt, quench and vibrations of the glass with PET-MAD, 6 runs (115 atoms): 1,894 to 1,980 s each on 4 vCPUs (AMD EPYC).", "r²SCAN relaxation of the glass in our DFT code, 6 runs (115 atoms): 188 to 830 s each on 16 vCPUs (AMD EPYC, Intel Xeon).", "levels of the glass in our DFT code, once with HSE06 and twice with dielectric-dependent PBE0, 6 runs (115 atoms): 333 to 628 s each on 16 vCPUs (AMD EPYC, Intel Xeon).", "melt and quench of the insulator on the channel with PET-MAD, 10 runs (289 atoms): 849 to 2,243 s each on 16 vCPUs (AMD EPYC, Intel Xeon).", "r²SCAN relaxation of the stack in our DFT code, 10 runs (385 atoms): 232 to 567 s each on 16 vCPUs (AMD EPYC, Intel Xeon)."]}